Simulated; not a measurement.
{"formula": "C22H32NiO4P2S4", "space_group": "P-1", "property": "orbital make-up of the electronic states", "method": {"name": "r²SCAN+rVV10, with Löwdin's projections of the states", "program": "our DFT code", "known_error": "In our tests on 61 crystals, our DFT code and VASP agreed within 0.05 eV on a centre and 1 point on a share nine times in ten, but another choice of orbitals often changes a share by 10 to 60% of itself, and typically moves a centre by 0.1 eV, or by 0.3 for an early metal's d and 0.7 for a metal's p."}, "notes": ["Our DFT code projects the states on free atoms' orbitals, made orthogonal by Löwdin's method, and our own script averages over energy, so counts and shares are approximate.", "A shell's centre is the mean energy of the middle 80% of its filled states, over all its element's atoms, and its marks are the means around their 10% and 90% points. Its count includes its share of the bonds, so a formally empty shell has one too.", "Energies are from the valence-band top, and states are counted down to −12 eV. A shell may have gaps between its marks, so its centre is a mean and needn't be a level. Weight in a distant band can pull a mark far out, and the centre too.", "The shares of the highest filled and the lowest empty state are means over any states that are degenerate with them. Those within 0.3 eV can differ, since a flatter band nearby can outweigh that state.", "The rest of the states lies in shells that aren't named, such as most elements' outer s, or in no orbital, as between the atoms. Most metals' empty p shells aren't projected on, so their neighbours' counts and shares take in part of that weight."], "caution": "Some of these results are doubtful; see the notes after them.", "values": {"filled_shells": {"Ni 3d": {"electrons_per_atom": 8.8, "centre_eV": -0.91, "lower_mark_eV": -3.3, "upper_mark_eV": 0.0}, "H 1s": {"electrons_per_atom": 0.7, "centre_eV": -5.8, "lower_mark_eV": -10.0, "upper_mark_eV": -3.6}, "C 2p": {"electrons_per_atom": 2.9, "centre_eV": -5.6, "lower_mark_eV": -9.4, "upper_mark_eV": -2.5}, "P 3p": {"electrons_per_atom": 1.7, "centre_eV": -6.14, "lower_mark_eV": -9.6, "upper_mark_eV": -3.6}, "O 2p": {"electrons_per_atom": 4.4, "centre_eV": -5.43, "lower_mark_eV": -9.7, "upper_mark_eV": -2.4}, "S 3p": {"electrons_per_atom": 4.5, "centre_eV": -2.97, "lower_mark_eV": -6.0, "upper_mark_eV": -1.0}}, "shares_within_0.3_eV_of_the_valence_band_top_percent": {"Ni 3d": 77, "S 3p": 17, "C 2p": 2, "the rest": 3}, "shares_within_0.3_eV_of_the_conduction_band_bottom_percent": {"S 3p": 46, "Ni 3d": 45, "C 2p": 1, "O 2p": 1, "P 3p": 1, "the rest": 6}, "shares_of_the_highest_filled_state_percent": {"Ni 3d": 69, "S 3p": 25, "C 2p": 2, "O 2p": 1, "the rest": 2}, "shares_of_the_lowest_empty_state_percent": {"Ni 3d": 45, "S 3p": 45, "C 2p": 1, "O 2p": 1, "P 3p": 1, "the rest": 6}}, "structure": {"cell": {"a": 7.776, "b": 8.308, "c": 11.043, "alpha": 111.63, "beta": 100.78, "gamma": 92.73}, "sites": [["Ni", "1a", 0, 0, 0], ["H", "2i", 0.1034, 0.4675, 0.8375], ["H", "2i", 0.0872, 0.4346, 0.3174], ["H", "2i", 0.1191, 0.0644, 0.3997], ["H", "2i", 0.1515, 0.4396, 0.5231], ["H", "2i", 0.2284, 0.71, 0.0371], ["H", "2i", 0.3146, 0.9654, 0.5561], ["H", "2i", 0.3364, 0.3876, 0.4489], ["H", "2i", 0.3505, 0.5649, 0.749], ["H", "2i", 0.3077, 0.0355, 0.1571], ["H", "2i", 0.3465, 0.6677, 0.1726], ["H", "2i", 0.3794, 0.3449, 0.6643], ["H", "2i", 0.4162, 0.9994, 0.2988], ["H", "2i", 0.3963, 0.5714, 1.0128], ["H", "2i", 0.469, 0.8744, 0.7675], ["H", "2i", 0.4881, 0.1399, 0.975], ["H", "2i", 0.4629, 0.4847, 0.3215], ["C", "2i", 0.0086, 0.1943, 0.7276], ["C", "2i", -0.0145, 0.6286, 0.2498], ["C", "2i", 0.0942, 0.5725, 0.3369], ["C", "2i", 0.1127, 0.9267, 0.3822], ["C", "2i", 0.2118, 0.6949, 0.4486], ["C", "2i", 0.2226, 0.8721, 0.4694], ["C", "2i", 0.2925, 0.4773, 0.5351], ["C", "2i", 0.3582, 0.6887, 0.0823], ["C", "2i", 0.3965, 0.476, 0.6642], ["C", "2i", 0.434, 0.0128, 0.207], ["C", "2i", 0.5114, 0.1525, 0.8839], ["P", "2i", 0.1583, 0.1317, 0.8412], ["O", "2i", 0.3186, 0.6526, 0.5404], ["O", "2i", 0.3419, 0.1818, 0.8127], ["S", "2i", 0.1062, 0.8813, 0.8179], ["S", "2i", 0.1421, 0.2564, 0.0323]], "relaxed_in": "r²SCAN+rVV10", "starting_structure": "a measured one from the Crystallography Open Database"}, "ground_state": {"method": "r²SCAN+rVV10", "program": "our DFT code", "energy_above_hull_meV_per_atom": 132, "magnetic_order": "none"}, "notes_on_the_results": {"notes": ["What a shell has below the lowest energy that is counted, as in the 2s bands of N, O and F, is left out, so its count can be short. That limit may run through a band here, so the marks and centres of H 1s may depend on it.", "The remaining notes are on the crystal's structure and ground state.", "Its volume ends 7% smaller than in the measured structure from which it began. The calculation leaves out thermal and zero-point expansion.", "In our tests on crystals of molecules, so narrow a gap in r²SCAN+rVV10 was typically 40 to 50% narrower than HSE06's."]}, "run_times": {"this_property": ["Our DFT code, r²SCAN+rVV10 single point with density of states (65 atoms, 48 k-points, 384-point k-mesh for the density of states): 2.8 min on 16 vCPUs (AMD EPYC)."]}}